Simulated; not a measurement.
{"formula": "Sr3P4", "space_group": "Fdd2", "property": "point defect", "of": {"defect": "C on P's site", "site": ["P", "16b", 0.0808, 0.4988, 1.002]}, "method": {"name": "r²SCAN+rVV10 supercell at one k-point, searched from several starting structures in PBEsol, corrected for its size, and set against HSE06's band edges", "program": "VASP 6.6.1, with our DFT code for the band edges and the permittivity, and pydefect 0.10.1 for the correction", "known_error": "Twenty-four acceptors' levels were 0.26 eV from measured ones on average, and mostly too deep; formation energies were 0.5 eV off for Schottky and Frenkel pairs, nearly all in halides, and a like calculation of neutral oxygen vacancies was 0.8 eV off."}, "notes": ["Only the nearest neighbours are listed, so longer bonds may be left out."], "caution": "Some of these results are doubtful; see the notes after them.", "structure": {"cell": {"a": 14.26, "b": 17.33, "c": 5.833}, "sites": [["Sr", "8a", 0, 0, 0], ["Sr", "16b", 0.0022, 0.1684, 0.5048], ["P", "16b", 0.0808, 0.4988, 1.002], ["P", "16b", 0.0915, 0.1726, 0.9948]], "relaxed_in": "r²SCAN+rVV10", "starting_structure": "a measured one from the Crystallography Open Database"}, "values": {"host_band_gap_eV": 1.5, "stable_charges": null, "transition_levels": [{"charges": "+1/0", "above_valence_band_eV": null, "below_conduction_band_eV": null}, {"charges": "0/-1", "above_valence_band_eV": null, "below_conduction_band_eV": null}], "formation_energy_with_fermi_level_at_valence_band_top_eV": {"+1": 1.62, "0": null, "-1": 3.81}, "formation_energy_with_fermi_level_in_mid_gap_eV": null, "growth_for_these_energies": {"favours_the_defect": "most", "chemical_potentials_from_elements_at_0_K_eV": {"C": 0.0, "P": -0.57}, "in_equilibrium_with": ["elemental C", "solid SrP from the Materials Project"]}, "unpaired_electrons": {"+1": 0, "0": 1, "-1": 0}}, "ground_state": {"method": "r²SCAN+rVV10", "program": "our DFT code", "energy_above_hull_meV_per_atom": 0, "magnetic_order": "none"}, "notes_on_the_results": {"notes": ["Charges from +1 to −1 were calculated, in a supercell of 56 atoms whose images lie 11.7 Å apart. There, at one mean-value k-point, away from Γ, VASP relaxed eight defect structures with PBEsol, and then, with r²SCAN+rVV10, the best at each charge that the defect held. A relaxation stops, often at its first step in the second functional, once it is predicted to gain under 4 meV more in the first or 8 meV in the second, and that gain is counted. One that runs out of steps may have up to 50 meV left. The size correction (after Kumagai and Oba) uses a static permittivity of 12.3 to 16.3 by axis. Of two sites it is on the one that is lowest at a charge of −1, by 0.38 eV in PBEsol. Its other charges were started only there, and on another site its levels may differ.", "Aligned by the mean electrostatic potential, HSE06's valence-band top lies 0.24 eV below r²SCAN+rVV10's, and its conduction-band bottom 0.18 eV above r²SCAN+rVV10's, whose gap is 1.07 eV with the supercell's settings. Unless it is said below, a deep level stays put while those edges move, so its depth changes by that edge's shift.", "The charges' crossing (+1/−1) lies 1.09 eV above the valence-band top.", "At a charge of −1, it has 2 P at 1.84 to 1.91 Å, where P had 2 P at 2.23 to 2.30 Å, and lies 0.3 Å off the site. At a charge of +1, it has 2 P at 1.75 Å, where P had 2 P at 2.23 to 2.30 Å, and lies 0.7 Å off the site. At a charge of 0 the defect has the localised electron. 29% of its orbital is on one C, with 30% in all on two P nearby. The C's 2 bonds to P, of 1.75 Å, lengthen by 0.05 Å, and its 4 bonds to Sr, of 2.69 to 3.32 Å, change by between −0.17 and +0.06 Å.", "These further numbers aren't settled. The distortion that traps the electron costs 0.37 eV, so that its light would peak at 0.49 eV.", "At a charge of 0 the electron is loosely trapped. In our tests such ones came out up to 1.1 eV deeper than in HSE06, so that charge's energy and levels aren't settled. That charge may be the lowest in mid-gap, so the energy there isn't settled.", "These numbers aren't settled, and are only for information. The charges that came out stable are +1, 0 and −1. With the Fermi level at the valence-band top, the formation energy came out at 2.48 eV at a charge of 0. A localised carrier's energy is from an orbital of the distorted cell without it, and moves with its band edge from r²SCAN to HSE06. Counted from the valence-band top, the runs put the level (+1/0) at 0.86 eV and the level (0/−1) at 1.33 eV. In mid-gap the formation energy came out at 2.37 eV.", "The remaining notes are on the crystal's structure and ground state.", "At its size, the gap in r²SCAN+rVV10 is typically 20 to 40% too narrow, by our tests, and can be under half the real one."]}, "run_times": {"this_property": ["Our DFT code, r²SCAN single point, 2 runs (14 atoms): 14 s (24 k-points) and 38 s (160 k-points) on 4 vCPUs (AMD EPYC).", "Our DFT code, r²SCAN single point with band energies (14 atoms, 24 k-points, bands at 45 k-points): 9 s on 16 vCPUs (AMD EPYC).", "Our DFT code, r²SCAN single point with band energies, 3 runs (14 atoms): from 17 s (24 k-points, bands at 15 k-points) to 23 s (24 k-points, bands at 26 k-points) on 4 vCPUs (AMD EPYC), summing to 60 s.", "Our DFT code, HSE06 single point with band energies (14 atoms, 75 k-points, bands at 4 k-points): 4.7 min on 16 vCPUs (AMD EPYC).", "Our DFT code, r²SCAN DFPT Γ-point phonons, permittivity and Born charges with their ground state (14 atoms, 81 k-points, further k-points of its own for the field's response): 76 s on 16 vCPUs (AMD EPYC).", "pydefect, finite-size charge corrections, 16 runs: 2 to 3 s each on 4 vCPUs (AMD EPYC), summing to 36 s.", "Its runs, timed or not, include those on the perfect crystal, and any on an element, but not those behind its hull of competing phases."]}}